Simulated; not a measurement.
{"formula": "PrNiO3", "space_group": "R-3c", "property": "optical response and colour of a metal", "method": {"name": "r²SCAN+U (U = 2.4 eV on Ni)", "program": "our DFT code", "known_error": "In our tests on 21 metals, its reflectance near 633 nm missed the measured one by 4 percentage points in the median, but by 19 to 28 in copper, TiN and AuAl₂, and in an earlier test by 38 in VN."}, "notes": ["The spectrum is that of independent particles, without local fields or spin–orbit coupling. The free electrons' damping isn't calculated, but taken as 0.1 eV. The transitions between bands are smeared by 0.1 eV, and their lifetimes, which would smooth peaks and dips, are left out.", "A reflectance is a flat surface's at normal incidence, and the colour is that of its mirror reflection in daylight. They and ε are means over polarisations. The film is free-standing and has that mean ε, and the sunlight is AM1.5G. The sphere is far smaller than the wavelength, and a value for a range is a mean over photon energy. The dip is the lowest clear local minimum from 390 to 750 nm, and its place is only rough.", "These are the figures of the magnetic order that is given, and can change much with that order. The plasma energy and colour can be far off if the moments are false. The 4f electrons of Pr are held in the core, so every transition from or to them is missing.", "The lowest plasmon is taken as the first energy at which ε₁ rises through zero with an ε₂ under 2, or under 5 if that zero is sharp. The strongest peak of energy loss can lie far higher. Over 8 eV ε₁ often grazes zero, so the plasmon can be many eV wide, and another zero could have counted. Its energy hasn't been tested against measurement.", "The remaining notes are on the crystal's structure and ground state.", "Pr is calculated as trivalent, with its 4f electrons held in the core, so their moment and levels are left out. Its PAW file is pslibrary's, regenerated with an added f projector that was set by agreement with VASP.", "r²SCAN+U can choose the wrong magnetic order, or give one to a crystal that really has none."], "caution": "The crystal's structure or ground state is in some doubt; see the notes after the results.", "values": {"unscreened_plasma_energy_of_free_electrons_eV": 2.91, "least_unscreened_plasma_energy_over_polarisations_eV": 2.86, "polarisation_of_plasmon_and_onset": "none, as they are those of the mean ε", "lowest_plasmon_eV": 10.29, "interband_onset_eV": null, "reflectance_percent": {"450 nm": 13, "550 nm": 15, "633 nm": 21, "650 nm": 22}, "permittivity_at_633_nm": {"ε1": 1.3, "ε2": 3.7}, "dip_in_reflectance": {"wavelength_nm": 480, "reflectance_percent": 11}, "interband_ε2": {"0.5 eV": 4.0, "0.75 eV": 4.7, "1 eV": 6.8, "1.25 eV": 7.7, "1.5 eV": 5.7, "2 eV": 3.5, "3 eV": 2.5, "5 eV": 1.1}, "colour_CIELAB": {"L*": 47, "a*": 8, "b*": 7, "C*": 11}, "sunlight_absorbed_by_an_opaque_piece_percent": 71, "daylight_through_a_10_nm_film_percent": 74, "width_of_hyperbolic_range_eV": 0.0, "absorption_of_a_small_sphere_in_water_um2_per_um3": {"400 to 700 nm": 16, "700 to 1350 nm": 16}, "mean_interband_ε2_from_800_to_2500_nm": 6.1}, "structure": {"cell": {"a": 5.477, "c": 12.936}, "sites": [["Pr", "6a", 0, 0, 0.25], ["Ni", "6b", 0, 0, 0], ["O", "18e", 0.4394, 0, 0.25]], "relaxed_in": "r²SCAN+U (U = 2.4 eV on Ni)", "starting_structure": "a calculated one from the Materials Project"}, "ground_state": {"method": "r²SCAN+U", "program": "our DFT code", "energy_above_hull_meV_per_atom": 0, "magnetic_order_without_4f_moments": "ferromagnetic"}, "notes_on_the_results": {"notes": ["The free electrons' plasma energy is 2.91 eV (2.9 across c and 3.0 along c). The mean ε₁ first rises through zero at 0.93 eV, but with an ε₂ of 7.2 that is too damped to count as a plasmon. The lowest zero that is sharp, or has little loss, is the plasmon at 10.29 eV.", "Up to 8 eV, the mean ε₂ of the transitions between bands has local peaks of 7.9 at 1.2 eV and 3.2 at 3.6 eV. It is already over 1 at 0.3 eV, the lowest energy that is looked at, so no onset is given. A clear window, in which it stays under 1 just above the plasmon, is looked for only where the plasmon lies under 5 eV.", "At 633 nm, depending on the polarisation, it reflects 23% across c and 18% along c, a contrast of 5 points.", "Between 0.5 and 5 eV, a small sphere of it in water absorbs with its most prominent peak at 3.72 eV, where its cross-section for each volume is 26 μm² per μm³ and ε is 2.6 + 3.1i. The sphere's plasmon needs ε₁ near −3.5 and a small ε₂.", "From 0.90 eV to 1.74 eV, ε₁ is negative for one polarisation and positive for another. But to count as hyperbolic it has to be larger in size than ε₂ in both, and no such range is 0.05 eV wide. Within that stretch it comes nearest at 1.23 eV, where ε is 1.8 + 8.1i across c and −1.9 + 8.5i along c.", "The remaining notes are on the crystal's structure and ground state.", "The Ni ions lie on a symmetry axis and, by a rough count from the net moment, may have their d level partly filled, and no run started from a Jahn–Teller distortion that alternates from ion to ion. So r²SCAN+U could have missed a gap that needs such a distortion, or an order of the orbitals or charges.", "The crystal comes out as a metal with its U, which suits insulators: a U favours moments, and an order of charges or orbitals that would open a gap can be missed."]}, "run_times": {"this_property": ["Our DFT code, r²SCAN+U single point with independent-particle optics (10 atoms, 9×9×9 k-mesh, 58 empty bands, spin-polarised): 7.7 min on 16 vCPUs (AMD EPYC)."]}}